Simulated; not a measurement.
{"formula": "C21H12", "space_group": "R3c", "property": "relaxed structure and formation energy", "method": {"name": "r²SCAN+rVV10", "program": "dft", "known_error": "On molecular and organic crystals with hydrogen in our tests, none with a Hubbard U, it put 14 formation energies 0.1 eV per atom below their measured enthalpies, and made volumes 5% too small, on average. Its competing phases and elements may have used any of our builds. Put on one zero, their energies agreed within 0.13 meV per atom in nine of ten, but about one magnetic run in fifty ended in another state."}, "notes": ["The hull is built from a list of measured and predicted phases of these elements, in the same method. Most of those were relaxed by a learned potential and then loosely by DFT, which in a few left the potential's cell as it was.", "The formation energy leaves out zero-point energy, which matters with so much hydrogen.", "The cohesive energy is relative to free atoms, and not to free molecules.", "An organic compound can lie far above the hull and still keep, since its bonds change only over high barriers.", "The groups are judged by their atoms' distances, and leave out bonds to metals.", "A label such as C1 counts that element's sites, in the structure's order.", "The formation energy is relative to graphite and H₂ molecules.", "Our list of phases has no other structure of this formula, so none was compared.", "In a crystal of molecules, the gap in r²SCAN+rVV10 was typically 35 to 45% narrower than by G₀W₀ in our tests."], "values": {"formation_energy_eV_per_atom": 0.091, "energy_above_hull_meV_per_atom": 208, "cohesive_energy_eV_per_atom": 5.66, "band_gap_eV": 2.99, "gap_is_direct": true, "least_direct_gap_eV": 2.99, "density_g_per_cm3": 1.51, "volume_Å3_per_atom": 8.84, "magnetic_order": "none", "covalent_groups_of_non_metals_per_formula_unit": {"C21H12": 1}, "dimensions_of_bonding": 0, "is_polar": true, "nearest_neighbours_Å": {"C–H": 1.08, "C–C": 1.38}, "neighbours": {"C1": "2 H at 1.09 and 1.10 Å (107° apart) and 2 C at 1.54 Å (C–C–C 103°)", "C2 and C6": "1 H at 1.08 to 1.09 Å and 2 C at 1.40 to 1.43 Å (C–C–C 121°)", "C3 and C5": "3 C at 1.38 to 1.42 Å", "C4 and C7": "3 C at 1.39 to 1.54 Å", "H1, H2, H3 and H4": "1 C at 1.08 to 1.10 Å"}, "lowest_mixture_of_other_formulas": [{"formula": "C", "share_of_atoms": 0.545}, {"formula": "CH4", "space_group": "I-43m", "share_of_atoms": 0.455, "formation_energy_eV_per_atom": -0.258, "structure_is_from": "the Materials Project"}], "energy_above_that_mixture_meV_per_atom": 208}, "measured": ["Measured at 100 K: a = 16.575 Å and c = 7.580 Å (Mebs et al., Organic & biomolecular chemistry, 2012; COD 7152238). The relaxed volume is 3.0% smaller. In the measured cell, the relaxed fractional coordinates put every atom but H within 0.03 Å of its measured place, and every H within 0.17 Å. A measured place of H is often rough, above all where it was found with X-rays, which hardly see H and put it too near the atom that it is bonded to.", "Measured: volume 9.36 Å³/atom (296 K, diffraction).", "Measured: volume 9.33 Å³/atom (277 K, diffraction)."], "structure": {"cell": {"a": 16.435, "c": 7.479}, "sites": [["C", "18b", 0.0098, 0.2037, 0], ["C", "18b", 0.0401, 0.223, 0.5275], ["C", "18b", 0.0449, 0.0984, 0.3787], ["C", "18b", 0.0916, 0.1857, 0.9619], ["C", "18b", 0.0985, 0.0464, 0.8787], ["C", "18b", 0.1638, 0.4371, 0.1937], ["C", "18b", 0.1853, 0.0778, 0.9609], ["H", "18b", 0.0102, 0.2243, 0.1393], ["H", "18b", 0.0137, 0.2605, 0.9165], ["H", "18b", 0.0442, 0.4506, 0.266], ["H", "18b", 0.1351, 0.371, 0.2658]], "relaxed_in": "r²SCAN+rVV10", "before_relaxation": {"source": "a measured one from the Crystallography Open Database", "space_group": "R3c", "cell": {"a": 16.575, "c": 7.58}, "sites": [["C", "18b", 0.0098, 0.2027, 0], ["C", "18b", 0.0398, 0.2217, 0.5276], ["C", "18b", 0.0445, 0.0978, 0.3805], ["C", "18b", 0.0911, 0.1845, 0.9626], ["C", "18b", 0.0979, 0.0462, 0.8805], ["C", "18b", 0.165, 0.4385, 0.194], ["C", "18b", 0.184, 0.0772, 0.9619], ["H", "18b", 0.0108, 0.2238, 0.1368], ["H", "18b", 0.0126, 0.2564, 0.9125], ["H", "18b", 0.0413, 0.449, 0.2458], ["H", "18b", 0.1343, 0.3682, 0.2451]]}}, "notes_on_the_results": {"notes": ["DFT reaches this structure both by itself and after a learned potential has taken the relaxation's first steps. No distortion of lower symmetry was looked for, except any that an order of spins or orbitals brings, so the crystal may be unstable against one.", "The strongest bonds, judged by their lengths, form separate C₂₁H₁₂ groups, and the shortest contact between those is H–H at 2.15 Å. Between atoms other than H it is C–C at 3.33 Å.", "No moments survive from a start with parallel spins.", "The band gap is direct, at a point near k = (0.25, 0.25, 0). The valence bands are as high at the zone-boundary point k = (0.5, 0.5, 0), to within 0.01 eV. Here k is in the reciprocal axes of the conventional cell."]}, "run_times": {"relaxation_and_ground_state": ["The learned potential PET-MAD, first guess at the structure, which DFT may not use (66 atoms): 24 s on 4 vCPUs (AMD EPYC).", "r²SCAN+rVV10 single point, 2 runs (66 atoms, 3×3×3 k-mesh, spin-polarised): 12 to 13 s each on 16 vCPUs (AMD EPYC).", "r²SCAN+rVV10 relaxation, 5 runs (66 atoms): from 13 s (80 k-points, 2 steps) to 23 s (3×3×3 k-mesh, 12 steps) on 16 vCPUs, summing to 85 s.", "r²SCAN+rVV10 single point with band energies, 2 runs (66 atoms, 3×3×3 k-mesh): 14 s (bands at 28 k-points) and 33 s (bands at 18 k-points) on 16 vCPUs.", "Together these used 43 vCPU-minutes."]}}